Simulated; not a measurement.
{"material": "YB₂ on ZnSe(110)", "family": "metallic compounds on III–V and II–VI semiconductors", "design": {"semiconductor": "ZnSe", "face": "(110)", "contact": "YB2"}, "name": "YB₂ on ZnSe(110)", "semiconductor": "ZnSe", "semiconductor_face": "(110)", "contact": "YB2", "contact_structure": "relaxed from COD 1510853", "contact_space_group": "P6/mmm", "spin": "none, so any magnetic order is left out", "terminating_element": null, "segregated_element": null, "method": "Periodic cells of alternating semiconductor and contact, each with two interfaces and its own orientation of the contact, which takes the strain. The learned potential PET-MAD chose each cell's endings and arrangement. Our DFT code then relaxed all but the semiconductor's middle in r²SCAN (PAW, 480 eV). A barrier joins r²SCAN's Fermi level to the bulk's HSE06 band edges through the electrostatic potential in that middle, with spin–orbit coupling in the valence edge. It and the interface energy are means of the cell's two interfaces. The interface energy is against the bulk semiconductor and the strained contact, whose strain energy is the learned potential's, at the chemical potentials given, which are in the middle of any range that is left free, and against the pure element for any added atoms. That with no reservoir has each cell at the potentials that favour it least, of those that the two crystals allow. A relaxation has settled once its forces are under 0.12 eV/Å and the next step promises under 0.03 eV, or once they are under 0.35 eV/Å and two steps have gained under 0.03 eV.", "check_against_measurements": {"summary": "This method failed its comparison with measurements on such contacts. Against 47 published barriers of cleanly laid contacts on III–V crystals, nearly all pure metals and two on an antimony-covered face, it was 0.30 eV off (root mean square), and 0.19 eV too low on average. The difference between two contacts on one crystal was 0.22 eV off, which is worse than the 0.17 eV of predicting none, though the difference between two semiconductors under one metal did beat that. These compounds, the ordered alloys and interface energies are unchecked. So these values are this method's, and aren't known to be a real contact's.", "properties": {}}, "notes": ["every interface is clean and at 0 K; the search lets the outer 3 to 4 Å of each crystal mix, which for a reactive metal can take up most or all of the contact, as that may be only 11 Å thick", "the search is short and can miss the lowest arrangement, and the barriers have no image lowering or band bending", "the k-mesh is shifted to leave out the zone's centre, so states at a band's very edge aren't sampled; a negative barrier means that the Fermi level lies in the band, and its size is rough", "VASP supplied the band edges' small steps from the k-mesh to the true extrema, and the spin–orbit shift", "the comparison with measurements above has no II–VI crystal; in a separate one, electron barriers on ZnS, ZnTe and CdTe were nearly 0.4 eV too low"], "caution": "Some of these results are doubtful; see the notes after them.", "electron_barrier_eV": 0.61, "hole_barrier_eV": 1.68, "hse06_band_gap_eV": 2.29, "interface_energy_J_per_m2": 0.12, "interface_energy_with_no_reservoir_J_per_m2": 1.42, "values_are": "means over the cells", "cells_without_a_result": 0, "barrier_standard_error_eV": 0.22, "barrier_standard_error_is": "from the difference between a cell's two interfaces", "chemical_potentials_against_the_elements_eV": {"Zn": -0.85, "Se": -0.85, "Y": -0.96, "B": -0.48}, "cells": [{"contact_face": "(0001)", "contact_strains_percent": [1.2, -0.8], "area_angstrom2": 113.5, "formula": "B72Se68Y48Zn58", "electron_barrier_eV": 0.68, "hole_barrier_eV": 1.61, "interface_energy_J_per_m2": 0.07, "rough_electron_barriers_at_the_semiconductors_upper_and_lower_faces_from_the_field_in_its_middle_eV": [1.31, 0.06], "k_mesh": [4, 2, 1], "largest_force_eV_per_angstrom": 0.091, "relaxation_settled": true, "thickest_mixed_layer_angstrom": 1.6, "contact_atoms": 120, "contact_atoms_over_3.6_angstrom_from_the_semiconductors": 95, "structure_from_the_learned_potential": {"lattice_angstrom": [[-8.015, 5.667, 0.0], [-4.007, -11.334, 0.0], [1.888, -3.476, 41.4]], "species": ["B", "B", "B", "B", "B", "B", "B", "B", "B", "B", "B", "B", "B", "B", "B", "B", "B", "B", "B", "B", "B", "B", "B", "B", "Y", "Y", "Y", "Y", "Y", "Y", "Y", "Y", "Y", "Y", "Y", "Se", "Se", "Se", "Se", "Se", "Se", "Se", "Y", "Zn", "Se", "Se", "Se", "Se", "Se", "Zn", "Zn", "Zn", "Zn", "Zn", "Zn", "Zn", "Zn", "Zn", "Zn", "Se", "Se", "Se", "Se", "Se", "Se", "Se", "Se", "Se", "Se", "Zn", "Zn", "Zn", "Zn", "Zn", "Se", "Se", "Se", "Se", "Se", "Zn", "Zn", "Zn", "Zn", "Zn", "Se", "Se", "Se", "Se", "Se", "Zn", "Zn", "Zn", "Zn", "Zn", "Se", "Se", "Se", "Se", "Se", "Zn", "Zn", "Zn", "Zn", "Zn", "Se", "Se", "Se", "Se", "Se", "Zn", "Zn", "Zn", "Zn", "Zn", "Se", "Se", "Se", "Se", "Se", "Zn", "Zn", "Zn", "Zn", "Zn", "Se", "Se", "Se", "Se", "Se", "Zn", "Zn", "Zn", "Zn", "Zn", "Se", "Se", "Se", "Se", "Zn", "Se", "Zn", "Zn", "Zn", "Zn", "Zn", "Zn", "Zn", "Zn", "Se", "Zn", "Se", "Se", "Se", "Se", "Zn", "Zn", "Se", "Se", "Se", "Se", "Se", "Se", "Y", "Y", "Y", "Y", "Y", "Y", "Y", "Y", "Y", "Y", "Y", "Y", "B", "B", "B", "B", "B", "B", "B", "B", "B", "B", "B", "B", "B", "B", "B", "B", "B", "B", "B", "B", "B", "B", "B", "B", "Y", "Y", "Y", "Y", "Y", "Y", "Y", "Y", "Y", "Y", "Y", "Y", "B", "B", "B", "B", "B", "B", "B", "B", "B", "B", "B", "B", "B", "B", "B", "B", "B", "B", "B", "B", "B", "B", "B", "B", "Y", "Y", "Y", "Y", "Y", "Y", "Y", "Y", "Y", "Y", "Y", "Y"], "cartesian_positions_angstrom": [[-4.174, -5.665, -17.486], [-6.041, -5.498, -17.449], [-3.399, -7.352, -17.428], [-7.154, -7.063, -17.368], [-4.511, -8.928, -17.36], [-5.724, -2.2, -17.364], [-3.057, -4.064, -17.37], [-6.378, -8.751, -17.34], [-3.862, -2.358, -17.34], [-3.514, 0.975, -17.332], [-6.822, -3.774, -17.316], [-2.725, -0.743, -17.294], [-9.515, -1.857, -17.297], [-8.402, -0.285, -17.288], [-6.529, -0.46, -17.27], [-9.18, 1.446, -17.261], [-5.406, 1.144, -17.255], [-11.71, -4.973, -17.252], [-9.048, -6.856, -17.245], [-8.057, 3.043, -17.232], [-8.732, -3.599, -17.243], [-0.812, -0.923, -17.215], [-9.828, -5.141, -17.204], [-6.198, 2.875, -17.187], [-2.428, -5.84, -15.531], [-4.923, -4.098, -15.532], [-1.619, 0.886, -15.5], [-4.223, 2.736, -15.479], [-4.632, -0.653, -15.478], [-2.027, -2.489, -15.46], [-7.567, -2.054, -15.426], [-7.702, -5.431, -15.433], [-10.781, -3.226, -15.415], [-7.36, 1.254, -15.369], [-6.9, 4.687, -15.233], [-4.832, -6.544, -14.03], [-5.447, -2.434, -13.458], [-3.615, 0.845, -13.401], [-3.903, -10.216, -13.256], [-8.892, -0.892, -13.257], [-8.232, 3.091, -13.25], [-8.561, -6.892, -13.183], [-6.102, -8.399, -12.496], [-9.487, 1.259, -12.416], [-6.054, 1.559, -10.217], [-6.028, -4.175, -10.208], [-9.977, -4.064, -10.193], [-2.005, 1.525, -9.992], [-2.013, -4.297, -10.06], [-11.903, -5.285, -9.644], [-8.042, -5.301, -9.615], [-4.114, 0.366, -9.62], [-4.124, -5.368, -9.562], [-7.916, 0.263, -9.556], [-6.0, -2.936, -8.082], [-6.025, 2.768, -8.064], [-9.988, -2.911, -8.055], [-1.994, -2.771, -7.974], [-6.03, -8.437, -7.926], [-8.0, 4.256, -8.062], [-4.025, -1.435, -8.056], [-8.055, -7.091, -8.029], [-7.989, -1.484, -7.98], [-3.98, -7.125, -7.988], [-6.011, -4.25, -6.011], [-6.011, 1.417, -6.011], [-2.004, -4.25, -6.011], [-6.011, -9.918, -6.011], [-10.018, -4.25, -6.011], [-4.007, 0.0, -6.011], [-8.014, -5.667, -6.011], [0.0, 0.0, -6.011], [-4.007, -5.667, -6.011], [-8.014, 0.0, -6.011], [-4.007, -1.417, -4.007], [-8.014, -7.084, -4.007], [-8.014, 4.25, -4.007], [-4.007, -7.084, -4.007], [-8.014, -1.417, -4.007], [-6.011, -8.501, -4.007], [-6.011, -2.834, -4.007], [-10.018, -2.834, -4.007], [-2.004, -2.834, -4.007], [-6.011, 2.834, -4.007], [-6.011, -9.918, -2.004], [-6.011, -4.25, -2.004], [-10.018, -4.25, -2.004], [-2.004, -4.25, -2.004], [-6.011, 1.417, -2.004], [-4.007, -5.667, -2.004], [-4.007, 0.0, -2.004], [-8.014, 0.0, -2.004], [-4.007, -11.334, -2.004], [-8.014, -5.667, -2.004], [-4.007, -7.084, 0.0], [-4.007, -1.417, 0.0], [-8.014, -1.417, 0.0], [-8.014, 4.25, 0.0], [-8.014, -7.084, 0.0], [-2.004, -2.834, 0.0], [-6.011, -8.501, 0.0], [-6.011, 2.834, 0.0], [-10.018, -2.834, 0.0], [-6.011, -2.834, 0.0], [-2.004, -4.25, 2.004], [-6.011, -9.918, 2.004], [-6.011, 1.417, 2.004], [-10.018, -4.25, 2.004], [-6.011, -4.25, 2.004], [-4.007, -11.334, 2.004], [-4.007, -5.667, 2.004], [-8.014, -5.667, 2.004], [-8.014, 0.0, 2.004], [-4.007, 0.0, 2.004], [-8.014, 4.25, 4.007], [-4.007, -7.084, 4.007], [-8.014, -7.084, 4.007], [-8.014, -1.417, 4.007], [-4.007, -1.417, 4.007], [-10.018, -2.834, 4.007], [-2.004, -2.834, 4.007], [-6.011, -2.834, 4.007], [-6.011, 2.834, 4.007], [-6.011, -8.501, 4.007], [-10.018, -4.25, 6.011], [-2.004, -4.25, 6.011], [-6.011, -4.25, 6.011], [-6.011, 1.417, 6.011], [-6.011, -9.918, 6.011], [-8.014, 0.0, 6.011], [-4.007, -11.334, 6.011], [-4.007, 0.0, 6.011], [-8.014, -5.667, 6.011], [-4.007, -5.667, 6.011], [-8.025, -1.564, 7.86], [-7.974, 4.224, 8.019], [-3.967, -1.357, 8.055], [-4.072, -7.029, 8.068], [-10.138, -2.781, 7.952], [-8.017, -7.067, 8.099], [-5.896, -2.841, 7.98], [-1.978, -2.78, 7.992], [-5.99, 2.773, 8.118], [-6.042, -8.565, 8.091], [-7.991, 0.13, 9.447], [-7.876, -5.322, 9.834], [-0.114, 0.06, 9.914], [-4.069, -5.418, 9.916], [-10.091, -4.247, 9.881], [-3.991, 0.091, 10.077], [-6.131, 1.375, 10.159], [-5.939, -3.96, 10.054], [-1.905, -4.225, 10.017], [-1.996, 1.478, 10.121], [-8.395, 1.474, 12.036], [-10.204, -3.371, 12.117], [-4.027, -6.071, 12.395], [-8.076, -1.734, 12.337], [-4.073, -1.303, 12.305], [-8.097, 4.707, 12.359], [-3.977, 2.568, 12.554], [-7.899, -5.332, 12.508], [-6.007, -8.773, 14.446], [-2.764, -4.07, 14.36], [-2.333, -0.753, 14.392], [-5.072, 1.008, 14.431], [-5.798, -5.508, 14.451], [-5.519, -2.199, 14.42], [-11.331, -4.993, 14.483], [-7.721, 2.982, 14.507], [-8.438, -3.563, 14.51], [-2.972, -7.396, 14.517], [-8.784, -6.97, 14.517], [-8.109, -0.224, 14.569], [-3.16, 0.96, 16.271], [-1.262, 0.792, 16.292], [-3.515, -2.339, 16.266], [-6.844, -7.083, 16.302], [-1.628, -2.504, 16.289], [-4.942, -7.224, 16.311], [-4.625, -3.926, 16.27], [-4.287, -0.656, 16.298], [-3.84, -5.626, 16.326], [-8.502, 4.745, 16.332], [-4.15, -8.946, 16.351], [-6.522, -3.764, 16.324], [-3.944, 2.646, 16.354], [-5.835, 2.812, 16.34], [-6.64, 4.57, 16.349], [-6.181, -0.472, 16.343], [-9.99, -0.105, 16.35], [-9.507, -5.18, 16.368], [-8.884, 1.466, 16.372], [-7.643, -5.356, 16.368], [-6.949, 1.275, 16.374], [-7.306, -2.023, 16.377], [-10.293, -3.45, 16.398], [-9.17, -1.847, 16.394], [-6.066, -8.808, 18.269], [-8.734, -6.927, 18.287], [-5.059, 1.103, 18.28], [-5.392, -2.189, 18.273], [-5.733, -5.493, 18.269], [-11.415, -5.028, 18.286], [-7.741, 3.006, 18.288], [-8.071, -0.285, 18.301], [-8.398, -3.604, 18.296], [-2.401, -0.774, 18.261], [-2.74, -4.06, 18.274], [-3.068, -7.37, 18.288], [-1.291, 0.793, 20.204], [-3.957, 2.674, 20.218], [-4.292, -0.621, 20.224], [-4.627, -3.924, 20.216], [-4.964, -7.235, 20.202], [-6.622, 4.565, 20.21], [-6.953, 1.269, 20.225], [-7.286, -2.029, 20.217], [-7.626, -5.352, 20.208], [-1.619, -2.506, 20.212], [-9.961, -0.137, 20.212], [-10.297, -3.456, 20.201], [-4.174, -8.951, 20.198], [-6.836, -7.062, 20.21], [-3.169, 0.964, 20.212], [-3.504, -2.334, 20.218], [-3.839, -5.634, 20.208], [-9.507, -5.178, 20.204], [-5.837, 2.847, 20.216], [-6.169, -0.449, 20.224], [-6.496, -3.752, 20.212], [-8.52, 4.736, 20.212], [-8.849, 1.442, 20.219], [-9.172, -1.859, 20.205], [-6.085, -8.797, 22.153], [-8.726, -6.923, 22.16], [-5.062, 1.122, 22.202], [-5.398, -2.176, 22.183], [-5.739, -5.494, 22.157], [-11.414, -5.033, 22.111], [-7.732, 2.997, 22.153], [-8.059, -0.29, 22.163], [-8.379, -3.599, 22.119], [-2.416, -0.766, 22.156], [-2.735, -4.066, 22.154], [-3.064, -7.372, 22.103]]}, "structure_relaxed_in_r2scan": {"lattice_angstrom": [[-8.015, 5.667, 0.0], [-4.007, -11.334, 0.0], [1.866, -3.484, 41.307]], "species": ["B", "B", "B", "B", "B", "B", "B", "B", "B", "B", "B", "B", "B", "B", "B", "B", "B", "B", "B", "B", "B", "B", "B", "B", "Y", "Y", "Y", "Y", "Y", "Y", "Y", "Y", "Y", "Y", "Y", "Se", "Se", "Se", "Se", "Se", "Se", "Se", "Y", "Zn", "Se", "Se", "Se", "Se", "Se", "Zn", "Zn", "Zn", "Zn", "Zn", "Zn", "Zn", "Zn", "Zn", "Zn", "Se", "Se", "Se", "Se", "Se", "Se", "Se", "Se", "Se", "Se", "Zn", "Zn", "Zn", "Zn", "Zn", "Se", "Se", "Se", "Se", "Se", "Zn", "Zn", "Zn", "Zn", "Zn", "Se", "Se", "Se", "Se", "Se", "Zn", "Zn", "Zn", "Zn", "Zn", "Se", "Se", "Se", "Se", "Se", "Zn", "Zn", "Zn", "Zn", "Zn", "Se", "Se", "Se", "Se", "Se", "Zn", "Zn", "Zn", "Zn", "Zn", "Se", "Se", "Se", "Se", "Se", "Zn", "Zn", "Zn", "Zn", "Zn", "Se", "Se", "Se", "Se", "Se", "Zn", "Zn", "Zn", "Zn", "Zn", "Se", "Se", "Se", "Se", "Zn", "Se", "Zn", "Zn", "Zn", "Zn", "Zn", "Zn", "Zn", "Zn", "Se", "Zn", "Se", "Se", "Se", "Se", "Zn", "Zn", "Se", "Se", "Se", "Se", "Se", "Se", "Y", "Y", "Y", "Y", "Y", "Y", "Y", "Y", "Y", "Y", "Y", "Y", "B", "B", "B", "B", "B", "B", "B", "B", "B", "B", "B", "B", "B", "B", "B", "B", "B", "B", "B", "B", "B", "B", "B", "B", "Y", "Y", "Y", "Y", "Y", "Y", "Y", "Y", "Y", "Y", "Y", "Y", "B", "B", "B", "B", "B", "B", "B", "B", "B", "B", "B", "B", "B", "B", "B", "B", "B", "B", "B", "B", "B", "B", "B", "B", "Y", "Y", "Y", "Y", "Y", "Y", "Y", "Y", "Y", "Y", "Y", "Y"], "cartesian_positions_angstrom": [[-4.161, -5.662, -17.386], [-6.005, -5.5, -17.347], [-3.39, -7.353, -17.345], [-7.111, -7.057, -17.293], [-4.492, -8.918, -17.288], [-5.682, -2.203, -17.273], [-3.044, -4.056, -17.254], [-6.351, -8.748, -17.268], [-3.837, -2.361, -17.241], [-3.492, 0.977, -17.259], [-6.778, -3.784, -17.212], [-2.7, -0.753, -17.202], [-9.491, -1.862, -17.242], [-8.368, -0.286, -17.21], [-6.502, -0.472, -17.191], [-9.14, 1.443, -17.161], [-5.382, 1.143, -17.175], [-11.674, -4.982, -17.184], [-9.032, -6.851, -17.172], [-8.018, 3.037, -17.165], [-8.712, -3.609, -17.139], [-0.777, -0.929, -17.144], [-9.805, -5.136, -17.134], [-6.18, 2.863, -17.122], [-2.383, -5.842, -15.452], [-4.865, -4.083, -15.332], [-1.593, 0.872, -15.461], [-4.22, 2.738, -15.43], [-4.602, -0.633, -15.43], [-1.942, -2.489, -15.372], [-7.569, -2.052, -15.376], [-7.723, -5.441, -15.373], [-10.751, -3.249, -15.372], [-7.313, 1.23, -15.282], [-6.882, 4.668, -15.189], [-4.843, -6.596, -14.034], [-5.547, -2.314, -13.412], [-3.578, 0.862, -13.369], [-3.906, -10.209, -13.21], [-8.899, -0.869, -13.237], [-8.113, 3.022, -13.224], [-8.497, -6.899, -13.097], [-6.076, -8.393, -12.432], [-10.106, 1.43, -12.974], [-6.047, 1.534, -10.226], [-6.032, -4.196, -10.2], [-9.989, -4.082, -10.182], [-2.014, 1.475, -9.948], [-2.049, -4.226, -10.216], [-11.904, -5.332, -9.65], [-8.046, -5.33, -9.643], [-4.133, 0.326, -9.593], [-4.063, -5.329, -9.569], [-8.007, 0.282, -9.712], [-6.035, -2.926, -8.107], [-6.042, 2.743, -8.101], [-9.981, -2.896, -8.071], [-2.01, -2.868, -8.101], [-6.034, -8.442, -7.947], [-8.022, 4.226, -8.043], [-4.027, -1.463, -8.022], [-8.066, -7.1, -8.018], [-8.003, -1.43, -8.026], [-3.988, -7.116, -7.995], [-6.011, -4.25, -6.011], [-6.011, 1.417, -6.011], [-2.004, -4.25, -6.011], [-6.011, -9.918, -6.011], [-10.018, -4.25, -6.011], [-4.007, 0.0, -6.011], [-8.014, -5.667, -6.011], [0.0, 0.0, -6.011], [-4.007, -5.667, -6.011], [-8.014, 0.0, -6.011], [-4.007, -1.417, -4.007], [-8.014, -7.084, -4.007], [-8.014, 4.25, -4.007], [-4.007, -7.084, -4.007], [-8.014, -1.417, -4.007], [-6.011, -8.501, -4.007], [-6.011, -2.834, -4.007], [-10.018, -2.834, -4.007], [-2.004, -2.834, -4.007], [-6.011, 2.834, -4.007], [-6.011, -9.918, -2.004], [-6.011, -4.25, -2.004], [-10.018, -4.25, -2.004], [-2.004, -4.25, -2.004], [-6.011, 1.417, -2.004], [-4.007, -5.667, -2.004], [-4.007, 0.0, -2.004], [-8.014, 0.0, -2.004], [-4.007, -11.334, -2.004], [-8.014, -5.667, -2.004], [-4.007, -7.084, 0.0], [-4.007, -1.417, 0.0], [-8.014, -1.417, 0.0], [-8.014, 4.25, 0.0], [-8.014, -7.084, 0.0], [-2.004, -2.834, 0.0], [-6.011, -8.501, 0.0], [-6.011, 2.834, 0.0], [-10.018, -2.834, 0.0], [-6.011, -2.834, 0.0], [-2.004, -4.25, 2.004], [-6.011, -9.918, 2.004], [-6.011, 1.417, 2.004], [-10.018, -4.25, 2.004], [-6.011, -4.25, 2.004], [-4.007, -11.334, 2.004], [-4.007, -5.667, 2.004], [-8.014, -5.667, 2.004], [-8.014, 0.0, 2.004], [-4.007, 0.0, 2.004], [-8.014, 4.25, 4.007], [-4.007, -7.084, 4.007], [-8.014, -7.084, 4.007], [-8.014, -1.417, 4.007], [-4.007, -1.417, 4.007], [-10.018, -2.834, 4.007], [-2.004, -2.834, 4.007], [-6.011, -2.834, 4.007], [-6.011, 2.834, 4.007], [-6.011, -8.501, 4.007], [-10.018, -4.25, 6.011], [-2.004, -4.25, 6.011], [-6.011, -4.25, 6.011], [-6.011, 1.417, 6.011], [-6.011, -9.918, 6.011], [-8.014, 0.0, 6.011], [-4.007, -11.334, 6.011], [-4.007, 0.0, 6.011], [-8.014, -5.667, 6.011], [-4.007, -5.667, 6.011], [-8.042, -1.574, 7.848], [-7.998, 4.227, 8.004], [-3.966, -1.34, 8.06], [-4.069, -7.016, 8.075], [-10.158, -2.799, 7.981], [-8.015, -7.074, 8.088], [-5.894, -2.817, 7.974], [-1.993, -2.802, 8.027], [-6.007, 2.804, 8.101], [-6.036, -8.559, 8.098], [-8.073, 0.094, 9.463], [-7.874, -5.338, 9.849], [-0.152, 0.012, 9.954], [-4.046, -5.39, 9.941], [-10.112, -4.307, 9.874], [-3.996, 0.095, 10.126], [-6.156, 1.353, 10.098], [-5.947, -3.95, 10.032], [-1.905, -4.172, 10.079], [-2.008, 1.485, 10.127], [-8.066, 1.488, 11.992], [-10.219, -3.432, 12.114], [-4.008, -5.982, 12.411], [-8.278, -1.684, 12.321], [-4.145, -1.19, 12.324], [-8.16, 4.669, 12.363], [-4.047, 2.62, 12.534], [-7.833, -5.284, 12.51], [-6.028, -8.78, 14.411], [-2.732, -4.09, 14.365], [-2.336, -0.773, 14.415], [-5.065, 1.01, 14.416], [-5.77, -5.515, 14.481], [-5.465, -2.224, 14.461], [-11.369, -5.022, 14.508], [-7.71, 3.0, 14.544], [-8.423, -3.564, 14.524], [-2.982, -7.399, 14.506], [-8.755, -6.945, 14.516], [-8.064, -0.24, 14.576], [-3.161, 0.958, 16.27], [-1.267, 0.794, 16.275], [-3.499, -2.347, 16.266], [-6.843, -7.087, 16.297], [-1.626, -2.515, 16.28], [-4.938, -7.237, 16.291], [-4.607, -3.935, 16.266], [-4.278, -0.657, 16.309], [-3.826, -5.63, 16.317], [-8.501, 4.745, 16.338], [-4.152, -8.95, 16.313], [-6.52, -3.769, 16.323], [-3.946, 2.647, 16.335], [-5.818, 2.818, 16.339], [-6.625, 4.572, 16.342], [-6.156, -0.483, 16.318], [-9.976, -0.12, 16.306], [-9.502, -5.174, 16.359], [-8.866, 1.46, 16.34], [-7.64, -5.351, 16.37], [-6.931, 1.274, 16.341], [-7.293, -2.039, 16.371], [-10.288, -3.458, 16.375], [-9.162, -1.858, 16.382], [-6.059, -8.812, 18.249], [-8.73, -6.929, 18.285], [-5.05, 1.097, 18.281], [-5.386, -2.202, 18.274], [-5.726, -5.507, 18.268], [-11.406, -5.027, 18.29], [-7.73, 2.995, 18.293], [-8.064, -0.298, 18.297], [-8.393, -3.612, 18.304], [-2.394, -0.776, 18.261], [-2.724, -4.066, 18.281], [-3.057, -7.374, 18.286], [-1.29, 0.788, 20.192], [-3.947, 2.669, 20.209], [-4.286, -0.629, 20.219], [-4.623, -3.93, 20.215], [-4.962, -7.242, 20.193], [-6.619, 4.56, 20.199], [-6.947, 1.262, 20.213], [-7.281, -2.042, 20.214], [-7.619, -5.359, 20.203], [-1.616, -2.508, 20.197], [-9.957, -0.149, 20.199], [-10.294, -3.46, 20.196], [-4.174, -8.953, 20.19], [-6.83, -7.072, 20.193], [-3.162, 0.961, 20.2], [-3.498, -2.336, 20.208], [-3.834, -5.644, 20.194], [-9.501, -5.186, 20.198], [-5.829, 2.838, 20.206], [-6.162, -0.457, 20.216], [-6.491, -3.757, 20.204], [-8.517, 4.734, 20.207], [-8.838, 1.436, 20.214], [-9.167, -1.865, 20.198], [-6.066, -8.798, 22.144], [-8.726, -6.924, 22.135], [-5.05, 1.116, 22.159], [-5.394, -2.193, 22.154], [-5.727, -5.506, 22.134], [-11.408, -5.033, 22.086], [-7.726, 2.996, 22.129], [-8.059, -0.302, 22.146], [-8.383, -3.617, 22.114], [-2.401, -0.767, 22.138], [-2.725, -4.08, 22.122], [-3.058, -7.387, 22.101]]}}, {"contact_face": "(10-10)", "contact_strains_percent": [-0.2, -0.8], "area_angstrom2": 113.5, "formula": "B72Se66Y46Zn58", "electron_barrier_eV": 0.41, "hole_barrier_eV": 1.88, "interface_energy_J_per_m2": 0.07, "rough_electron_barriers_at_the_semiconductors_upper_and_lower_faces_from_the_field_in_its_middle_eV": [0.64, 0.18], "k_mesh": [4, 2, 1], "largest_force_eV_per_angstrom": 0.1, "relaxation_settled": true, "thickest_mixed_layer_angstrom": 2.2, "contact_atoms": 118, "contact_atoms_over_3.6_angstrom_from_the_semiconductors": 80, "structure_from_the_learned_potential": {"lattice_angstrom": [[-8.015, 5.667, 0.0], [-4.007, -11.334, 0.0], [3.588, -1.048, 39.765]], "species": ["Y", "Y", "Y", "Y", "Y", "Y", "Y", "Y", "Y", "B", "B", "B", "B", "B", "B", "B", "B", "B", "B", "B", "B", "B", "B", "B", "B", "B", "B", "Y", "Y", "Y", "Y", "Y", "Y", "Y", "Y", "Y", "Se", "Se", "Zn", "Se", "Se", "Se", "Zn", "Se", "Y", "Se", "Se", "Zn", "Zn", "Se", "Se", "Se", "Zn", "Zn", "Zn", "Se", "Zn", "Zn", "Zn", "Zn", "Zn", "Se", "Se", "Se", "Se", "Se", "Se", "Se", "Se", "Se", "Zn", "Zn", "Zn", "Zn", "Zn", "Se", "Se", "Se", "Se", "Se", "Zn", "Zn", "Zn", "Zn", "Zn", "Se", "Se", "Se", "Se", "Se", "Zn", "Zn", "Zn", "Zn", "Zn", "Se", "Se", "Se", "Se", "Se", "Zn", "Zn", "Zn", "Zn", "Zn", "Se", "Se", "Se", "Se", "Se", "Zn", "Zn", "Zn", "Zn", "Zn", "Se", "Se", "Se", "Se", "Se", "Zn", "Zn", "Zn", "Zn", "Zn", "Se", "Se", "Se", "Se", "Se", "Zn", "Zn", "Zn", "Zn", "Zn", "Se", "Se", "Se", "Se", "Se", "Zn", "Zn", "Zn", "Zn", "Zn", "Zn", "Zn", "Zn", "Zn", "Se", "Se", "Zn", "Se", "Se", "Se", "Se", "Se", "Se", "Zn", "Se", "Se", "Y", "Y", "Y", "Y", "Y", "Y", "Y", "Y", "Y", "B", "B", "B", "B", "B", "B", "B", "B", "B", "B", "B", "B", "B", "B", "B", "B", "B", "B", "Y", "Y", "Y", "Y", "Y", "Y", "Y", "Y", "Y", "B", "B", "B", "B", "B", "B", "B", "B", "B", "B", "B", "B", "B", "B", "B", "B", "B", "B", "Y", "Y", "Y", "Y", "Y", "Y", "Y", "Y", "Y", "B", "B", "B", "B", "B", "B", "B", "B", "B", "B", "B", "B", "B", "B", "B", "B", "B", "B"], "cartesian_positions_angstrom": [[-6.096, -3.887, -17.429], [-8.767, -1.973, -17.41], [-3.419, -5.756, -17.387], [-6.535, 1.166, -17.363], [-3.859, -0.699, -17.358], [-1.218, -2.632, -17.337], [-5.67, -8.93, -17.302], [-10.997, -5.144, -17.294], [-8.316, -7.038, -17.297], [-6.327, -1.366, -16.525], [-8.993, 0.519, -16.448], [-3.673, -3.237, -16.468], [-5.837, -6.377, -16.414], [-8.514, -4.495, -16.395], [-3.196, -8.256, -16.365], [-6.778, 3.647, -16.29], [-1.436, -0.11, -16.283], [-4.107, 1.775, -16.235], [-4.993, -2.292, -15.8], [-7.663, -0.425, -15.728], [-4.528, -7.334, -15.673], [-9.826, -3.535, -15.582], [-7.163, -5.399, -15.568], [-2.338, -4.195, -15.543], [-5.447, 2.694, -15.502], [-8.13, 4.61, -15.499], [-2.761, 0.817, -15.447], [-7.304, -2.817, -14.536], [-4.786, -4.784, -14.379], [-10.126, -0.954, -14.363], [-7.949, 1.957, -14.366], [-9.615, -6.14, -14.339], [-5.408, 0.014, -14.335], [-2.759, -1.874, -14.31], [-4.286, -9.724, -14.295], [-6.826, -7.71, -14.226], [-9.697, -3.558, -13.308], [-8.22, 4.572, -13.262], [-3.016, 0.937, -13.199], [-5.177, -2.48, -12.551], [-7.977, -0.291, -12.499], [-4.337, -6.802, -12.419], [-4.979, 2.243, -12.328], [-8.26, -6.814, -11.969], [-7.734, -2.632, -10.974], [-2.162, -3.975, -10.249], [-1.991, 1.498, -10.236], [-3.91, -5.709, -10.243], [-8.143, 0.487, -10.086], [-5.95, 1.564, -10.067], [-9.987, -4.169, -9.977], [-6.069, -4.446, -9.822], [-8.117, -5.773, -9.777], [-3.96, 0.302, -9.599], [-4.056, -11.019, -9.613], [-8.013, -1.355, -8.287], [-2.06, -2.928, -8.085], [-5.927, -8.54, -8.06], [-6.019, -2.862, -7.976], [-6.012, 2.842, -7.98], [-10.065, -2.788, -7.949], [-3.997, -7.028, -8.099], [-8.044, 4.217, -8.023], [-4.03, -1.441, -7.993], [-7.991, -7.205, -7.894], [-6.011, -4.25, -6.011], [-6.011, 1.417, -6.011], [-2.004, -4.25, -6.011], [-6.011, -9.918, -6.011], [-10.018, -4.25, -6.011], [-4.007, 0.0, -6.011], [-8.014, -5.667, -6.011], [0.0, 0.0, -6.011], [-4.007, -5.667, -6.011], [-8.014, 0.0, -6.011], [-4.007, -1.417, -4.007], [-8.014, -7.084, -4.007], [-8.014, 4.25, -4.007], [-4.007, -7.084, -4.007], [-8.014, -1.417, -4.007], [-6.011, -8.501, -4.007], [-6.011, -2.834, -4.007], [-10.018, -2.834, -4.007], [-2.004, -2.834, -4.007], [-6.011, 2.834, -4.007], [-6.011, -9.918, -2.004], [-6.011, -4.25, -2.004], [-10.018, -4.25, -2.004], [-2.004, -4.25, -2.004], [-6.011, 1.417, -2.004], [-4.007, -5.667, -2.004], [-4.007, 0.0, -2.004], [-8.014, 0.0, -2.004], [-4.007, -11.334, -2.004], [-8.014, -5.667, -2.004], [-4.007, -7.084, 0.0], [-4.007, -1.417, 0.0], [-8.014, -1.417, 0.0], [-8.014, 4.25, 0.0], [-8.014, -7.084, 0.0], [-2.004, -2.834, 0.0], [-6.011, -8.501, 0.0], [-6.011, 2.834, 0.0], [-10.018, -2.834, 0.0], [-6.011, -2.834, 0.0], [-2.004, -4.25, 2.004], [-6.011, -9.918, 2.004], [-6.011, 1.417, 2.004], [-10.018, -4.25, 2.004], [-6.011, -4.25, 2.004], [-4.007, -11.334, 2.004], [-4.007, -5.667, 2.004], [-8.014, -5.667, 2.004], [-8.014, 0.0, 2.004], [-4.007, 0.0, 2.004], [-8.014, 4.25, 4.007], [-4.007, -7.084, 4.007], [-8.014, -7.084, 4.007], [-8.014, -1.417, 4.007], [-4.007, -1.417, 4.007], [-10.018, -2.834, 4.007], [-2.004, -2.834, 4.007], [-6.011, -2.834, 4.007], [-6.011, 2.834, 4.007], [-6.011, -8.501, 4.007], [-10.018, -4.25, 6.011], [-2.004, -4.25, 6.011], [-6.011, -4.25, 6.011], [-6.011, 1.417, 6.011], [-6.011, -9.918, 6.011], [-8.014, 0.0, 6.011], [-4.007, -11.334, 6.011], [-4.007, 0.0, 6.011], [-8.014, -5.667, 6.011], [-4.007, -5.667, 6.011], [-7.99, 4.28, 7.947], [-8.028, -1.54, 7.979], [-4.02, -1.525, 8.0], [-4.015, -7.114, 8.02], [-7.979, -7.031, 8.018], [-5.96, 2.915, 7.92], [-1.948, -2.81, 8.0], [-6.026, -8.523, 8.051], [-6.037, -2.989, 8.149], [-10.057, -2.934, 8.148], [-7.907, 0.316, 9.432], [-3.931, 0.311, 9.488], [-0.023, 0.212, 9.768], [-4.124, -5.609, 9.893], [-5.935, 1.517, 9.88], [-1.988, -4.292, 10.02], [-8.081, -5.714, 10.054], [-2.011, 1.525, 10.178], [-6.096, -4.196, 10.337], [-10.034, -4.202, 10.374], [-8.108, 4.15, 11.497], [-8.319, -7.417, 11.976], [-3.721, -6.674, 12.078], [-1.456, -3.329, 12.292], [-3.962, -1.527, 12.579], [-6.878, 0.445, 12.69], [-4.184, 1.24, 13.549], [-3.396, -9.068, 13.642], [-3.979, -4.178, 13.643], [-6.581, -2.215, 13.653], [-6.788, 3.142, 13.662], [-8.738, -5.21, 13.698], [-6.068, -7.131, 13.688], [-9.355, -0.359, 13.675], [-1.498, -0.687, 13.733], [-1.413, -3.369, 14.724], [-5.823, -9.605, 14.805], [-8.985, -2.734, 14.801], [-6.309, -4.65, 14.812], [-4.066, -1.469, 14.794], [-6.762, 0.416, 14.825], [-11.122, -5.819, 14.891], [-8.507, -7.762, 15.045], [-3.634, -6.532, 15.067], [-2.732, -2.405, 15.587], [-5.413, -0.53, 15.584], [-8.083, 1.363, 15.603], [-7.168, -8.664, 15.688], [-7.642, -3.689, 15.69], [-10.339, -1.811, 15.7], [-4.968, -5.609, 15.709], [-9.804, -6.782, 15.732], [-4.473, -10.571, 15.724], [-2.941, 0.141, 16.601], [-8.281, 3.895, 16.604], [-5.193, -3.062, 16.605], [-7.874, -1.175, 16.62], [-5.624, 1.993, 16.632], [-2.505, -4.914, 16.626], [-7.395, -6.176, 16.685], [-10.066, -4.287, 16.681], [-4.747, -8.102, 16.687], [-10.305, -1.795, 17.672], [-8.076, 1.372, 17.568], [-9.841, -6.805, 17.69], [-7.626, -3.672, 17.65], [-5.397, -0.526, 17.562], [-7.177, -8.708, 17.689], [-4.961, -5.566, 17.668], [-2.732, -2.397, 17.558], [-4.5, -10.592, 17.664], [-8.962, -2.731, 18.585], [-6.738, 0.426, 18.506], [-8.517, -7.763, 18.602], [-6.295, -4.615, 18.582], [-4.066, -1.456, 18.497], [-5.85, -9.652, 18.599], [-3.626, -6.509, 18.583], [-1.389, -3.345, 18.508], [-11.184, -5.87, 18.596], [-6.513, -2.091, 19.499], [-4.291, 1.055, 19.513], [-6.072, -7.135, 19.564], [-3.844, -3.979, 19.493], [-1.616, -0.832, 19.501], [-3.399, -9.023, 19.558], [-9.184, -0.203, 19.496], [-6.958, 2.946, 19.516], [-8.74, -5.245, 19.568], [-8.962, -2.732, 20.503], [-6.733, 0.432, 20.436], [-8.518, -7.764, 20.542], [-6.295, -4.619, 20.501], [-4.064, -1.453, 20.428], [-5.843, -9.653, 20.535], [-3.622, -6.511, 20.491], [-1.387, -3.342, 20.427], [-11.19, -5.868, 20.529], [-7.617, -3.678, 21.427], [-5.41, -0.506, 21.361], [-7.194, -8.705, 21.469], [-4.968, -5.561, 21.434], [-2.727, -2.398, 21.332], [-4.51, -10.59, 21.433], [-10.293, -1.783, 21.406], [-8.068, 1.373, 21.351], [-9.849, -6.823, 21.471]]}, "structure_relaxed_in_r2scan": {"lattice_angstrom": [[-8.015, 5.667, 0.0], [-4.007, -11.334, 0.0], [3.592, -1.047, 39.736]], "species": ["Y", "Y", "Y", "Y", "Y", "Y", "Y", "Y", "Y", "B", "B", "B", "B", "B", "B", "B", "B", "B", "B", "B", "B", "B", "B", "B", "B", "B", "B", "Y", "Y", "Y", "Y", "Y", "Y", "Y", "Y", "Y", "Se", "Se", "Zn", "Se", "Se", "Se", "Zn", "Se", "Y", "Se", "Se", "Zn", "Zn", "Se", "Se", "Se", "Zn", "Zn", "Zn", "Se", "Zn", "Zn", "Zn", "Zn", "Zn", "Se", "Se", "Se", "Se", "Se", "Se", "Se", "Se", "Se", "Zn", "Zn", "Zn", "Zn", "Zn", "Se", "Se", "Se", "Se", "Se", "Zn", "Zn", "Zn", "Zn", "Zn", "Se", "Se", "Se", "Se", "Se", "Zn", "Zn", "Zn", "Zn", "Zn", "Se", "Se", "Se", "Se", "Se", "Zn", "Zn", "Zn", "Zn", "Zn", "Se", "Se", "Se", "Se", "Se", "Zn", "Zn", "Zn", "Zn", "Zn", "Se", "Se", "Se", "Se", "Se", "Zn", "Zn", "Zn", "Zn", "Zn", "Se", "Se", "Se", "Se", "Se", "Zn", "Zn", "Zn", "Zn", "Zn", "Se", "Se", "Se", "Se", "Se", "Zn", "Zn", "Zn", "Zn", "Zn", "Zn", "Zn", "Zn", "Zn", "Se", "Se", "Zn", "Se", "Se", "Se", "Se", "Se", "Se", "Zn", "Se", "Se", "Y", "Y", "Y", "Y", "Y", "Y", "Y", "Y", "Y", "B", "B", "B", "B", "B", "B", "B", "B", "B", "B", "B", "B", "B", "B", "B", "B", "B", "B", "Y", "Y", "Y", "Y", "Y", "Y", "Y", "Y", "Y", "B", "B", "B", "B", "B", "B", "B", "B", "B", "B", "B", "B", "B", "B", "B", "B", "B", "B", "Y", "Y", "Y", "Y", "Y", "Y", "Y", "Y", "Y", "B", "B", "B", "B", "B", "B", "B", "B", "B", "B", "B", "B", "B", "B", "B", "B", "B", "B"], "cartesian_positions_angstrom": [[-6.106, -3.896, -17.416], [-8.776, -1.989, -17.395], [-3.425, -5.757, -17.385], [-6.532, 1.173, -17.348], [-3.861, -0.7, -17.351], [-1.208, -2.62, -17.336], [-5.669, -8.925, -17.3], [-11.007, -5.151, -17.292], [-8.32, -7.051, -17.289], [-6.329, -1.366, -16.558], [-8.992, 0.529, -16.482], [-3.66, -3.24, -16.501], [-5.848, -6.375, -16.481], [-8.518, -4.499, -16.423], [-3.198, -8.261, -16.401], [-6.781, 3.647, -16.305], [-1.436, -0.11, -16.3], [-4.115, 1.766, -16.251], [-5.004, -2.314, -15.806], [-7.667, -0.437, -15.719], [-4.517, -7.322, -15.665], [-9.845, -3.554, -15.614], [-7.175, -5.412, -15.582], [-2.326, -4.183, -15.578], [-5.445, 2.687, -15.49], [-8.131, 4.614, -15.518], [-2.766, 0.79, -15.465], [-7.319, -2.842, -14.564], [-4.77, -4.785, -14.425], [-10.13, -0.971, -14.385], [-7.962, 1.963, -14.386], [-9.625, -6.132, -14.345], [-5.434, -0.006, -14.353], [-2.736, -1.868, -14.354], [-4.259, -9.734, -14.325], [-6.758, -7.61, -14.219], [-9.678, -3.559, -13.258], [-8.225, 4.569, -13.244], [-3.023, 0.979, -13.314], [-5.159, -2.478, -12.566], [-7.977, -0.273, -12.499], [-4.328, -6.809, -12.4], [-4.914, 2.231, -12.352], [-8.278, -6.822, -11.941], [-7.736, -2.66, -11.085], [-2.163, -3.998, -10.215], [-1.983, 1.51, -10.212], [-3.936, -5.707, -10.27], [-8.144, 0.456, -10.096], [-5.962, 1.559, -10.071], [-9.981, -4.176, -9.928], [-6.076, -4.431, -9.806], [-8.11, -5.783, -9.784], [-3.961, 0.312, -9.624], [-4.054, -11.009, -9.589], [-8.016, -1.337, -8.229], [-2.063, -2.925, -8.094], [-5.916, -8.536, -8.082], [-6.039, -2.846, -7.99], [-6.013, 2.841, -8.01], [-10.047, -2.769, -7.958], [-3.994, -7.02, -8.077], [-8.043, 4.214, -8.0], [-4.033, -1.431, -7.991], [-7.986, -7.202, -7.878], [-6.011, -4.25, -6.011], [-6.011, 1.417, -6.011], [-2.004, -4.25, -6.011], [-6.011, -9.918, -6.011], [-10.018, -4.25, -6.011], [-4.007, 0.0, -6.011], [-8.014, -5.667, -6.011], [0.0, 0.0, -6.011], [-4.007, -5.667, -6.011], [-8.014, 0.0, -6.011], [-4.007, -1.417, -4.007], [-8.014, -7.084, -4.007], [-8.014, 4.25, -4.007], [-4.007, -7.084, -4.007], [-8.014, -1.417, -4.007], [-6.011, -8.501, -4.007], [-6.011, -2.834, -4.007], [-10.018, -2.834, -4.007], [-2.004, -2.834, -4.007], [-6.011, 2.834, -4.007], [-6.011, -9.918, -2.004], [-6.011, -4.25, -2.004], [-10.018, -4.25, -2.004], [-2.004, -4.25, -2.004], [-6.011, 1.417, -2.004], [-4.007, -5.667, -2.004], [-4.007, 0.0, -2.004], [-8.014, 0.0, -2.004], [-4.007, -11.334, -2.004], [-8.014, -5.667, -2.004], [-4.007, -7.084, 0.0], [-4.007, -1.417, 0.0], [-8.014, -1.417, 0.0], [-8.014, 4.25, 0.0], [-8.014, -7.084, 0.0], [-2.004, -2.834, 0.0], [-6.011, -8.501, 0.0], [-6.011, 2.834, 0.0], [-10.018, -2.834, 0.0], [-6.011, -2.834, 0.0], [-2.004, -4.25, 2.004], [-6.011, -9.918, 2.004], [-6.011, 1.417, 2.004], [-10.018, -4.25, 2.004], [-6.011, -4.25, 2.004], [-4.007, -11.334, 2.004], [-4.007, -5.667, 2.004], [-8.014, -5.667, 2.004], [-8.014, 0.0, 2.004], [-4.007, 0.0, 2.004], [-8.014, 4.25, 4.007], [-4.007, -7.084, 4.007], [-8.014, -7.084, 4.007], [-8.014, -1.417, 4.007], [-4.007, -1.417, 4.007], [-10.018, -2.834, 4.007], [-2.004, -2.834, 4.007], [-6.011, -2.834, 4.007], [-6.011, 2.834, 4.007], [-6.011, -8.501, 4.007], [-10.018, -4.25, 6.011], [-2.004, -4.25, 6.011], [-6.011, -4.25, 6.011], [-6.011, 1.417, 6.011], [-6.011, -9.918, 6.011], [-8.014, 0.0, 6.011], [-4.007, -11.334, 6.011], [-4.007, 0.0, 6.011], [-8.014, -5.667, 6.011], [-4.007, -5.667, 6.011], [-7.993, 4.273, 7.929], [-8.025, -1.532, 7.964], [-4.018, -1.523, 7.976], [-4.007, -7.112, 8.011], [-7.982, -7.028, 8.011], [-5.96, 2.923, 7.94], [-1.95, -2.812, 8.033], [-6.023, -8.513, 8.069], [-6.037, -2.99, 8.164], [-10.054, -2.936, 8.176], [-7.913, 0.316, 9.447], [-3.927, 0.314, 9.484], [-0.022, 0.2, 9.788], [-4.124, -5.625, 9.931], [-5.936, 1.514, 9.868], [-2.002, -4.303, 10.005], [-8.093, -5.715, 10.084], [-2.006, 1.538, 10.138], [-6.096, -4.22, 10.278], [-10.029, -4.194, 10.316], [-8.119, 4.137, 11.479], [-8.341, -7.418, 12.029], [-3.716, -6.663, 12.149], [-1.467, -3.332, 12.286], [-3.973, -1.53, 12.574], [-6.863, 0.459, 12.696], [-4.19, 1.206, 13.593], [-3.409, -9.104, 13.707], [-3.972, -4.15, 13.695], [-6.587, -2.217, 13.681], [-6.814, 3.145, 13.692], [-8.718, -5.167, 13.736], [-6.074, -7.13, 13.723], [-9.32, -0.362, 13.72], [-1.509, -0.694, 13.745], [-1.404, -3.351, 14.756], [-5.83, -9.606, 14.853], [-8.981, -2.73, 14.853], [-6.311, -4.641, 14.853], [-4.072, -1.468, 14.828], [-6.771, 0.403, 14.844], [-11.125, -5.809, 14.921], [-8.514, -7.751, 15.076], [-3.625, -6.517, 15.092], [-2.735, -2.409, 15.613], [-5.411, -0.523, 15.603], [-8.09, 1.358, 15.629], [-7.174, -8.682, 15.731], [-7.633, -3.67, 15.744], [-10.321, -1.798, 15.747], [-4.966, -5.584, 15.74], [-9.824, -6.781, 15.763], [-4.482, -10.569, 15.771], [-2.942, 0.126, 16.621], [-8.29, 3.89, 16.61], [-5.187, -3.054, 16.625], [-7.864, -1.162, 16.638], [-5.637, 1.986, 16.638], [-2.494, -4.899, 16.632], [-7.395, -6.166, 16.687], [-10.065, -4.286, 16.699], [-4.746, -8.101, 16.689], [-10.31, -1.781, 17.656], [-8.078, 1.374, 17.575], [-9.842, -6.81, 17.676], [-7.63, -3.671, 17.64], [-5.396, -0.523, 17.568], [-7.184, -8.698, 17.663], [-4.953, -5.568, 17.652], [-2.735, -2.399, 17.576], [-4.507, -10.592, 17.66], [-8.952, -2.73, 18.58], [-6.739, 0.424, 18.512], [-8.521, -7.762, 18.59], [-6.292, -4.609, 18.572], [-4.067, -1.454, 18.507], [-5.845, -9.654, 18.593], [-3.628, -6.503, 18.572], [-1.386, -3.342, 18.513], [-11.183, -5.865, 18.587], [-6.511, -2.091, 19.502], [-4.29, 1.054, 19.501], [-6.071, -7.13, 19.545], [-3.842, -3.98, 19.494], [-1.614, -0.833, 19.51], [-3.398, -9.02, 19.554], [-9.184, -0.204, 19.496], [-6.957, 2.949, 19.507], [-8.736, -5.245, 19.554], [-8.96, -2.728, 20.477], [-6.733, 0.431, 20.426], [-8.517, -7.764, 20.506], [-6.292, -4.622, 20.476], [-4.064, -1.452, 20.42], [-5.849, -9.648, 20.516], [-3.629, -6.509, 20.459], [-1.391, -3.342, 20.413], [-11.187, -5.872, 20.507], [-7.61, -3.682, 21.406], [-5.402, -0.504, 21.367], [-7.193, -8.702, 21.438], [-4.973, -5.556, 21.406], [-2.729, -2.402, 21.326], [-4.51, -10.595, 21.425], [-10.297, -1.782, 21.391], [-8.065, 1.378, 21.349], [-9.844, -6.819, 21.439]]}}, {"contact_face": "(0001)", "contact_strains_percent": [1.2, -0.8], "area_angstrom2": 113.5, "formula": "B72Se71Y49Zn64", "electron_barrier_eV": 0.76, "hole_barrier_eV": 1.53, "interface_energy_J_per_m2": 0.2, "rough_electron_barriers_at_the_semiconductors_upper_and_lower_faces_from_the_field_in_its_middle_eV": [0.24, 1.28], "k_mesh": [6, 2, 1], "largest_force_eV_per_angstrom": 0.117, "relaxation_settled": true, "thickest_mixed_layer_angstrom": 2.5, "contact_atoms": 121, "contact_atoms_over_3.6_angstrom_from_the_semiconductors": 96, "structure_from_the_learned_potential": {"lattice_angstrom": [[0.0, 5.667, 0.0], [-20.036, 0.0, 0.0], [-8.687, 0.437, 41.672]], "species": ["B", "B", "B", "B", "B", "B", "B", "B", "B", "B", "B", "B", "B", "B", "B", "B", "B", "B", "B", "B", "B", "B", "B", "B", "Y", "Y", "Y", "Y", "Y", "Y", "Y", "Y", "Y", "Y", "Y", "Y", "Se", "Se", "Se", "Se", "Se", "Se", "Se", "Se", "Se", "Se", "Zn", "Zn", "Zn", "Zn", "Zn", "Zn", "Zn", "Zn", "Zn", "Zn", "Se", "Se", "Se", "Se", "Se", "Se", "Se", "Se", "Se", "Se", "Zn", "Zn", "Zn", "Zn", "Zn", "Se", "Se", "Se", "Se", "Se", "Zn", "Zn", "Zn", "Zn", "Zn", "Se", "Se", "Se", "Se", "Se", "Zn", "Zn", "Zn", "Zn", "Zn", "Se", "Se", "Se", "Se", "Se", "Zn", "Zn", "Zn", "Zn", "Zn", "Se", "Se", "Se", "Se", "Se", "Zn", "Zn", "Zn", "Zn", "Zn", "Se", "Se", "Se", "Se", "Se", "Zn", "Zn", "Zn", "Zn", "Zn", "Se", "Se", "Se", "Se", "Se", "Zn", "Zn", "Zn", "Zn", "Zn", "Se", "Se", "Se", "Se", "Se", "Zn", "Zn", "Zn", "Zn", "Zn", "Zn", "Zn", "Zn", "Zn", "Zn", "Se", "Se", "Se", "Se", "Se", "Se", "Se", "Se", "Se", "Zn", "Se", "Zn", "Zn", "Zn", "Y", "Zn", "Se", "Se", "Zn", "Zn", "Zn", "Se", "Zn", "Se", "Se", "Se", "Y", "Y", "Y", "Y", "Y", "Y", "Y", "Y", "Y", "Y", "Y", "Y", "B", "B", "B", "B", "B", "B", "B", "B", "B", "B", "B", "B", "B", "B", "B", "B", "B", "B", "B", "B", "B", "B", "B", "B", "Y", "Y", "Y", "Y", "Y", "Y", "Y", "Y", "Y", "Y", "Y", "Y", "B", "B", "B", "B", "B", "B", "B", "B", "B", "B", "B", "B", "B", "B", "B", "B", "B", "B", "B", "B", "B", "B", "B", "B", "Y", "Y", "Y", "Y", "Y", "Y", "Y", "Y", "Y", "Y", "Y", "Y"], "cartesian_positions_angstrom": [[-15.008, 1.686, -15.359], [-5.021, 1.682, -15.373], [-13.346, 0.78, -15.354], [-6.678, 0.777, -15.369], [-3.359, 4.471, -15.372], [-16.674, 4.476, -15.36], [-4.99, 3.552, -15.363], [-15.038, 3.557, -15.348], [-13.324, 4.546, -15.344], [-6.704, 4.541, -15.356], [-11.682, 3.62, -15.338], [-8.34, 3.617, -15.344], [-3.336, 0.657, -15.355], [-16.693, 0.661, -15.338], [-10.011, 0.842, -15.334], [-20.037, 4.441, -15.342], [-1.666, 1.592, -15.342], [-18.368, 1.596, -15.333], [-11.67, 1.789, -15.325], [-8.356, 1.786, -15.331], [-1.656, 3.494, -15.326], [-10.013, 4.574, -15.314], [-18.377, 3.496, -15.317], [-20.035, 0.619, -15.312], [-8.361, 5.58, -13.563], [-11.656, 5.582, -13.555], [-16.719, 2.534, -13.533], [-3.31, 2.529, -13.544], [-5.101, 5.465, -13.532], [-20.036, 2.496, -13.505], [-14.926, 5.466, -13.514], [-13.44, 2.672, -13.432], [-6.582, 2.67, -13.438], [-1.748, 5.344, -13.422], [-18.294, 5.345, -13.415], [-10.011, 2.758, -13.298], [-20.042, 4.292, -11.53], [-16.234, 4.19, -11.522], [-3.82, 4.177, -11.531], [-11.998, 3.898, -11.49], [-8.032, 3.896, -11.494], [-14.037, 1.395, -10.252], [-5.996, 1.394, -10.248], [-10.015, 1.339, -10.253], [-1.988, 1.49, -10.184], [-18.049, 1.495, -10.183], [-12.037, 5.728, -9.801], [-7.99, 5.725, -9.803], [-3.969, 5.83, -9.732], [-16.064, 5.838, -9.724], [-20.035, 0.21, -9.671], [-10.018, 2.757, -8.12], [-6.016, 2.776, -8.106], [-14.019, 2.778, -8.105], [-2.011, 2.824, -8.068], [-18.027, 2.826, -8.065], [-12.015, 4.186, -7.946], [-8.02, 4.186, -7.946], [-16.01, 4.212, -7.941], [-4.026, 4.212, -7.942], [-0.001, 4.22, -7.927], [-14.025, 1.417, -6.011], [-10.018, 1.417, -6.011], [-6.011, 1.417, -6.011], [-2.004, 1.417, -6.011], [-18.033, 1.417, -6.011], [-12.022, 0.0, -6.011], [-8.014, 0.0, -6.011], [-4.007, 0.0, -6.011], [0.0, 0.0, -6.011], [-16.029, 0.0, -6.011], [-12.022, 4.25, -4.007], [-8.014, 4.25, -4.007], [-4.007, 4.25, -4.007], [0.0, 4.25, -4.007], [-16.029, 4.25, -4.007], [-10.018, 2.834, -4.007], [-6.011, 2.834, -4.007], [-2.004, 2.834, -4.007], [-18.033, 2.834, -4.007], [-14.025, 2.834, -4.007], [-10.018, 1.417, -2.004], [-6.011, 1.417, -2.004], [-2.004, 1.417, -2.004], [-18.033, 1.417, -2.004], [-14.025, 1.417, -2.004], [-8.014, 0.0, -2.004], [-4.007, 0.0, -2.004], [0.0, 0.0, -2.004], [-16.029, 0.0, -2.004], [-12.022, 0.0, -2.004], [-8.014, 4.25, 0.0], [-4.007, 4.25, 0.0], [0.0, 4.25, 0.0], [-16.029, 4.25, 0.0], [-12.022, 4.25, 0.0], [-6.011, 2.834, 0.0], [-2.004, 2.834, 0.0], [-18.033, 2.834, 0.0], [-14.025, 2.834, 0.0], [-10.018, 2.834, 0.0], [-6.011, 1.417, 2.004], [-2.004, 1.417, 2.004], [-18.033, 1.417, 2.004], [-14.025, 1.417, 2.004], [-10.018, 1.417, 2.004], [-4.007, 0.0, 2.004], [0.0, 0.0, 2.004], [-16.029, 0.0, 2.004], [-12.022, 0.0, 2.004], [-8.014, 0.0, 2.004], [-4.007, 4.25, 4.007], [0.0, 4.25, 4.007], [-16.029, 4.25, 4.007], [-12.022, 4.25, 4.007], [-8.014, 4.25, 4.007], [-2.004, 2.834, 4.007], [-18.033, 2.834, 4.007], [-14.025, 2.834, 4.007], [-10.018, 2.834, 4.007], [-6.011, 2.834, 4.007], [-2.004, 1.417, 6.011], [-18.033, 1.417, 6.011], [-14.025, 1.417, 6.011], [-10.018, 1.417, 6.011], [-6.011, 1.417, 6.011], [0.0, 0.0, 6.011], [-16.029, 0.0, 6.011], [-12.022, 0.0, 6.011], [-8.014, 0.0, 6.011], [-4.007, 0.0, 6.011], [-4.038, 4.117, 7.913], [-20.032, 4.212, 7.946], [-12.024, 4.253, 8.026], [-16.009, 4.274, 8.036], [-8.011, 4.256, 8.063], [-17.987, 2.837, 7.997], [-10.038, 2.834, 8.012], [-1.971, 2.783, 8.023], [-14.028, 2.823, 8.02], [-6.072, 2.772, 8.036], [-3.931, 5.616, 9.69], [-19.938, 5.674, 9.873], [-12.034, 5.685, 9.997], [-16.015, 5.705, 10.022], [-8.043, 5.713, 10.02], [-17.996, 1.472, 10.045], [-2.023, 1.377, 10.08], [-10.031, 1.446, 10.074], [-14.011, 1.441, 10.083], [-5.967, 1.418, 10.2], [-0.05, 4.256, 11.75], [-4.086, 4.193, 11.99], [-15.98, 4.276, 12.044], [-12.063, 4.327, 12.042], [-18.042, 2.991, 11.995], [-8.231, 4.352, 12.056], [-14.008, 2.842, 12.086], [-10.165, 2.822, 12.088], [-6.311, 3.026, 12.261], [-3.751, 1.383, 12.361], [-19.8, 5.844, 13.482], [-17.907, 1.458, 14.31], [-5.92, 1.514, 14.297], [-15.761, 5.082, 14.338], [-12.066, 5.233, 14.334], [-8.538, 5.042, 14.384], [-10.046, 1.777, 14.367], [-3.516, 4.192, 14.427], [-13.94, 1.761, 14.369], [-2.036, 1.154, 14.458], [-0.279, 3.908, 14.894], [-12.021, 3.002, 16.528], [-15.369, 3.042, 16.652], [-8.665, 3.049, 16.668], [-5.332, 3.111, 16.714], [-3.708, 0.273, 16.745], [-13.744, 0.157, 16.708], [-0.35, 0.27, 16.769], [-10.334, 0.161, 16.715], [-6.994, 0.222, 16.744], [-18.646, 3.051, 16.795], [-2.052, 3.081, 16.802], [-17.067, 0.2, 16.799], [-10.36, 2.093, 18.5], [-13.685, 2.09, 18.504], [-12.026, 1.136, 18.503], [-13.678, 3.943, 18.52], [-10.364, 3.945, 18.518], [-12.026, 4.896, 18.529], [-8.683, 1.146, 18.545], [-7.02, 2.122, 18.559], [-2.015, 4.987, 18.594], [-0.338, 2.155, 18.605], [-15.354, 1.145, 18.567], [-5.359, 1.19, 18.587], [-2.023, 1.18, 18.605], [-18.725, 4.961, 18.605], [-7.024, 3.992, 18.578], [-5.351, 4.972, 18.595], [-8.675, 4.929, 18.571], [-17.001, 2.108, 18.598], [-3.711, 2.144, 18.61], [-18.702, 1.166, 18.618], [-15.366, 4.921, 18.59], [-17.0, 3.979, 18.61], [-3.7, 4.03, 18.622], [-0.336, 4.023, 18.642], [-7.027, 0.215, 20.522], [-5.36, 3.063, 20.536], [-10.359, 0.195, 20.488], [-8.694, 3.034, 20.504], [-13.681, 0.203, 20.492], [-12.021, 3.028, 20.486], [-17.023, 0.227, 20.537], [-15.347, 3.047, 20.517], [-0.341, 0.249, 20.547], [-18.697, 3.072, 20.546], [-3.687, 0.24, 20.541], [-2.016, 3.079, 20.548], [-5.349, 4.947, 22.46], [-3.678, 2.128, 22.466], [-8.689, 4.923, 22.443], [-7.021, 2.099, 22.453], [-12.024, 4.928, 22.433], [-10.356, 2.088, 22.436], [-15.36, 4.958, 22.446], [-13.69, 2.107, 22.438], [-18.701, 4.979, 22.462], [-17.029, 2.136, 22.458], [-2.005, 4.974, 22.468], [-0.335, 2.146, 22.469], [-5.356, 1.152, 22.464], [-3.684, 4.0, 22.467], [-8.691, 1.132, 22.447], [-7.027, 3.974, 22.452], [-12.016, 1.137, 22.436], [-10.353, 3.966, 22.433], [-15.35, 1.162, 22.447], [-13.68, 3.983, 22.436], [-18.696, 1.184, 22.466], [-17.021, 4.009, 22.456], [-2.01, 1.179, 22.472], [-0.335, 4.02, 22.47], [-7.023, 0.182, 24.395], [-5.356, 3.033, 24.393], [-10.356, 0.176, 24.383], [-8.69, 3.006, 24.394], [-13.695, 0.217, 24.373], [-12.018, 3.024, 24.373], [-17.034, 0.265, 24.392], [-15.36, 3.078, 24.382], [-0.328, 0.27, 24.402], [-18.699, 3.108, 24.399], [-3.674, 0.227, 24.395], [-2.005, 3.086, 24.398]]}, "structure_relaxed_in_r2scan": {"lattice_angstrom": [[0.0, 5.667, 0.0], [-20.036, 0.0, 0.0], [-8.687, 0.429, 41.67]], "species": ["B", "B", "B", "B", "B", "B", "B", "B", "B", "B", "B", "B", "B", "B", "B", "B", "B", "B", "B", "B", "B", "B", "B", "B", "Y", "Y", "Y", "Y", "Y", "Y", "Y", "Y", "Y", "Y", "Y", "Y", "Se", "Se", "Se", "Se", "Se", "Se", "Se", "Se", "Se", "Se", "Zn", "Zn", "Zn", "Zn", "Zn", "Zn", "Zn", "Zn", "Zn", "Zn", "Se", "Se", "Se", "Se", "Se", "Se", "Se", "Se", "Se", "Se", "Zn", "Zn", "Zn", "Zn", "Zn", "Se", "Se", "Se", "Se", "Se", "Zn", "Zn", "Zn", "Zn", "Zn", "Se", "Se", "Se", "Se", "Se", "Zn", "Zn", "Zn", "Zn", "Zn", "Se", "Se", "Se", "Se", "Se", "Zn", "Zn", "Zn", "Zn", "Zn", "Se", "Se", "Se", "Se", "Se", "Zn", "Zn", "Zn", "Zn", "Zn", "Se", "Se", "Se", "Se", "Se", "Zn", "Zn", "Zn", "Zn", "Zn", "Se", "Se", "Se", "Se", "Se", "Zn", "Zn", "Zn", "Zn", "Zn", "Se", "Se", "Se", "Se", "Se", "Zn", "Zn", "Zn", "Zn", "Zn", "Zn", "Zn", "Zn", "Zn", "Zn", "Se", "Se", "Se", "Se", "Se", "Se", "Se", "Se", "Se", "Zn", "Se", "Zn", "Zn", "Zn", "Y", "Zn", "Se", "Se", "Zn", "Zn", "Zn", "Se", "Zn", "Se", "Se", "Se", "Y", "Y", "Y", "Y", "Y", "Y", "Y", "Y", "Y", "Y", "Y", "Y", "B", "B", "B", "B", "B", "B", "B", "B", "B", "B", "B", "B", "B", "B", "B", "B", "B", "B", "B", "B", "B", "B", "B", "B", "Y", "Y", "Y", "Y", "Y", "Y", "Y", "Y", "Y", "Y", "Y", "Y", "B", "B", "B", "B", "B", "B", "B", "B", "B", "B", "B", "B", "B", "B", "B", "B", "B", "B", "B", "B", "B", "B", "B", "B", "Y", "Y", "Y", "Y", "Y", "Y", "Y", "Y", "Y", "Y", "Y", "Y"], "cartesian_positions_angstrom": [[-15.019, 1.684, -15.347], [-5.01, 1.677, -15.369], [-13.347, 0.795, -15.351], [-6.678, 0.792, -15.36], [-3.36, 4.48, -15.37], [-16.67, 4.489, -15.356], [-4.977, 3.556, -15.359], [-15.053, 3.564, -15.343], [-13.317, 4.541, -15.342], [-6.708, 4.533, -15.353], [-11.69, 3.611, -15.333], [-8.33, 3.607, -15.34], [-3.341, 0.678, -15.363], [-16.691, 0.683, -15.351], [-10.011, 0.845, -15.319], [-20.036, 4.462, -15.343], [-1.663, 1.596, -15.333], [-18.374, 1.598, -15.323], [-11.681, 1.779, -15.319], [-8.34, 1.775, -15.329], [-1.654, 3.518, -15.328], [-10.012, 4.558, -15.312], [-18.386, 3.521, -15.321], [-20.037, 0.643, -15.341], [-8.361, 5.564, -13.564], [-11.657, 5.566, -13.559], [-16.737, 2.556, -13.551], [-3.301, 2.55, -13.559], [-5.093, 5.453, -13.561], [-20.039, 2.502, -13.514], [-14.936, 5.46, -13.547], [-13.446, 2.683, -13.465], [-6.575, 2.681, -13.474], [-1.742, 5.355, -13.461], [-18.292, 5.358, -13.456], [-10.01, 2.75, -13.358], [-20.037, 4.31, -11.551], [-16.24, 4.214, -11.531], [-3.796, 4.209, -11.538], [-11.976, 3.868, -11.496], [-8.045, 3.865, -11.501], [-14.035, 1.384, -10.216], [-5.996, 1.382, -10.213], [-10.014, 1.309, -10.217], [-1.987, 1.504, -10.143], [-18.048, 1.506, -10.142], [-12.04, 5.692, -9.824], [-7.989, 5.688, -9.825], [-3.962, 5.822, -9.734], [-16.071, 5.828, -9.73], [-20.036, 0.203, -9.691], [-10.017, 2.745, -8.155], [-6.019, 2.769, -8.136], [-14.015, 2.771, -8.135], [-2.01, 2.83, -8.086], [-18.026, 2.832, -8.084], [-12.014, 4.175, -7.93], [-8.02, 4.174, -7.93], [-16.007, 4.206, -7.924], [-4.028, 4.204, -7.923], [-0.0, 4.221, -7.916], [-14.025, 1.417, -6.011], [-10.018, 1.417, -6.011], [-6.011, 1.417, -6.011], [-2.004, 1.417, -6.011], [-18.033, 1.417, -6.011], [-12.022, 0.0, -6.011], [-8.014, 0.0, -6.011], [-4.007, 0.0, -6.011], [0.0, 0.0, -6.011], [-16.029, 0.0, -6.011], [-12.022, 4.25, -4.007], [-8.014, 4.25, -4.007], [-4.007, 4.25, -4.007], [0.0, 4.25, -4.007], [-16.029, 4.25, -4.007], [-10.018, 2.834, -4.007], [-6.011, 2.834, -4.007], [-2.004, 2.834, -4.007], [-18.033, 2.834, -4.007], [-14.025, 2.834, -4.007], [-10.018, 1.417, -2.004], [-6.011, 1.417, -2.004], [-2.004, 1.417, -2.004], [-18.033, 1.417, -2.004], [-14.025, 1.417, -2.004], [-8.014, 0.0, -2.004], [-4.007, 0.0, -2.004], [0.0, 0.0, -2.004], [-16.029, 0.0, -2.004], [-12.022, 0.0, -2.004], [-8.014, 4.25, 0.0], [-4.007, 4.25, 0.0], [0.0, 4.25, 0.0], [-16.029, 4.25, 0.0], [-12.022, 4.25, 0.0], [-6.011, 2.834, 0.0], [-2.004, 2.834, 0.0], [-18.033, 2.834, 0.0], [-14.025, 2.834, 0.0], [-10.018, 2.834, 0.0], [-6.011, 1.417, 2.004], [-2.004, 1.417, 2.004], [-18.033, 1.417, 2.004], [-14.025, 1.417, 2.004], [-10.018, 1.417, 2.004], [-4.007, 0.0, 2.004], [0.0, 0.0, 2.004], [-16.029, 0.0, 2.004], [-12.022, 0.0, 2.004], [-8.014, 0.0, 2.004], [-4.007, 4.25, 4.007], [0.0, 4.25, 4.007], [-16.029, 4.25, 4.007], [-12.022, 4.25, 4.007], [-8.014, 4.25, 4.007], [-2.004, 2.834, 4.007], [-18.033, 2.834, 4.007], [-14.025, 2.834, 4.007], [-10.018, 2.834, 4.007], [-6.011, 2.834, 4.007], [-2.004, 1.417, 6.011], [-18.033, 1.417, 6.011], [-14.025, 1.417, 6.011], [-10.018, 1.417, 6.011], [-6.011, 1.417, 6.011], [0.0, 0.0, 6.011], [-16.029, 0.0, 6.011], [-12.022, 0.0, 6.011], [-8.014, 0.0, 6.011], [-4.007, 0.0, 6.011], [-4.036, 4.121, 7.902], [-20.032, 4.216, 7.94], [-12.028, 4.258, 8.017], [-16.013, 4.276, 8.026], [-8.016, 4.262, 8.046], [-17.992, 2.838, 8.014], [-10.041, 2.84, 8.023], [-1.969, 2.781, 8.041], [-14.035, 2.826, 8.033], [-6.076, 2.775, 8.05], [-3.953, 5.594, 9.711], [-19.941, 5.676, 9.885], [-12.04, 5.68, 10.011], [-16.024, 5.693, 10.042], [-8.041, 5.716, 10.019], [-18.0, 1.475, 10.043], [-2.034, 1.371, 10.061], [-10.038, 1.449, 10.058], [-14.018, 1.442, 10.072], [-5.978, 1.434, 10.164], [-0.062, 4.23, 11.735], [-4.099, 4.241, 11.974], [-15.992, 4.278, 12.04], [-12.074, 4.323, 12.032], [-18.056, 2.966, 12.064], [-8.245, 4.364, 12.037], [-14.026, 2.836, 12.111], [-10.172, 2.812, 12.107], [-6.33, 3.048, 12.297], [-3.756, 1.434, 12.382], [-19.812, 5.807, 13.496], [-17.904, 1.439, 14.245], [-5.953, 1.512, 14.256], [-15.664, 5.15, 14.321], [-12.032, 5.244, 14.336], [-8.593, 5.13, 14.356], [-10.069, 1.768, 14.35], [-3.408, 4.242, 14.42], [-13.962, 1.738, 14.352], [-2.06, 1.135, 14.428], [-0.294, 3.888, 14.896], [-12.021, 3.008, 16.612], [-15.351, 3.058, 16.689], [-8.671, 3.052, 16.683], [-5.314, 3.081, 16.715], [-3.672, 0.266, 16.796], [-13.732, 0.17, 16.737], [-0.35, 0.276, 16.791], [-10.325, 0.174, 16.749], [-6.986, 0.226, 16.764], [-18.651, 3.038, 16.805], [-2.052, 3.073, 16.841], [-17.069, 0.219, 16.793], [-10.347, 2.089, 18.526], [-13.69, 2.089, 18.521], [-12.023, 1.137, 18.519], [-13.679, 3.957, 18.517], [-10.354, 3.951, 18.512], [-12.023, 4.899, 18.532], [-8.675, 1.154, 18.543], [-7.004, 2.119, 18.555], [-1.998, 4.975, 18.601], [-0.331, 2.152, 18.619], [-15.358, 1.158, 18.564], [-5.352, 1.193, 18.588], [-2.01, 1.188, 18.611], [-18.721, 4.953, 18.585], [-7.014, 3.988, 18.553], [-5.337, 4.956, 18.575], [-8.662, 4.916, 18.553], [-16.999, 2.112, 18.589], [-3.706, 2.14, 18.615], [-18.7, 1.179, 18.611], [-15.372, 4.926, 18.568], [-17.001, 3.991, 18.573], [-3.698, 4.028, 18.611], [-0.331, 4.026, 18.636], [-7.024, 0.207, 20.526], [-5.356, 3.062, 20.543], [-10.357, 0.186, 20.497], [-8.686, 3.03, 20.514], [-13.682, 0.196, 20.506], [-12.016, 3.026, 20.501], [-17.024, 0.229, 20.537], [-15.346, 3.051, 20.529], [-0.334, 0.255, 20.555], [-18.693, 3.077, 20.555], [-3.677, 0.24, 20.552], [-2.013, 3.082, 20.565], [-5.342, 4.935, 22.454], [-3.676, 2.118, 22.466], [-8.687, 4.908, 22.439], [-7.02, 2.084, 22.453], [-12.026, 4.914, 22.43], [-10.354, 2.074, 22.435], [-15.365, 4.948, 22.447], [-13.69, 2.093, 22.427], [-18.699, 4.975, 22.463], [-17.027, 2.126, 22.45], [-1.996, 4.97, 22.464], [-0.331, 2.141, 22.468], [-5.357, 1.16, 22.455], [-3.689, 4.01, 22.467], [-8.692, 1.138, 22.434], [-7.031, 3.978, 22.454], [-12.018, 1.141, 22.425], [-10.352, 3.967, 22.434], [-15.35, 1.171, 22.44], [-13.677, 3.989, 22.433], [-18.694, 1.196, 22.462], [-17.018, 4.024, 22.44], [-2.008, 1.189, 22.461], [-0.335, 4.034, 22.467], [-7.019, 0.181, 24.364], [-5.358, 3.03, 24.374], [-10.355, 0.174, 24.356], [-8.69, 2.998, 24.379], [-13.696, 0.212, 24.356], [-12.014, 3.017, 24.356], [-17.036, 0.266, 24.381], [-15.356, 3.073, 24.359], [-0.322, 0.275, 24.391], [-18.694, 3.105, 24.375], [-3.668, 0.227, 24.374], [-2.005, 3.085, 24.38]]}}, {"contact_face": "(0001)", "contact_strains_percent": [-0.8, -2.8], "area_angstrom2": 90.8, "formula": "B60Se56Y40Zn50", "electron_barrier_eV": 0.61, "hole_barrier_eV": 1.68, "interface_energy_J_per_m2": 0.14, "rough_electron_barriers_at_the_semiconductors_upper_and_lower_faces_from_the_field_in_its_middle_eV": [0.88, 0.34], "k_mesh": [6, 2, 1], "largest_force_eV_per_angstrom": 0.068, "relaxation_settled": true, "thickest_mixed_layer_angstrom": 1.9, "contact_atoms": 100, "contact_atoms_over_3.6_angstrom_from_the_semiconductors": 73, "structure_from_the_learned_potential": {"lattice_angstrom": [[0.0, 5.667, 0.0], [-16.029, 0.0, 0.0], [-6.553, -0.875, 41.224]], "species": ["B", "B", "B", "B", "B", "B", "B", "B", "B", "B", "B", "B", "B", "B", "B", "B", "B", "B", "B", "B", "Y", "Y", "Y", "Y", "Y", "Y", "Y", "Y", "Y", "Y", "Se", "Se", "Se", "Se", "Zn", "Zn", "Se", "Y", "Se", "Zn", "Se", "Zn", "Se", "Zn", "Se", "Zn", "Se", "Se", "Zn", "Se", "Zn", "Zn", "Zn", "Zn", "Zn", "Zn", "Se", "Se", "Se", "Se", "Se", "Se", "Se", "Se", "Zn", "Zn", "Zn", "Zn", "Se", "Se", "Se", "Se", "Zn", "Zn", "Zn", "Zn", "Se", "Se", "Se", "Se", "Zn", "Zn", "Zn", "Zn", "Se", "Se", "Se", "Se", "Zn", "Zn", "Zn", "Zn", "Se", "Se", "Se", "Se", "Zn", "Zn", "Zn", "Zn", "Se", "Se", "Se", "Se", "Zn", "Zn", "Zn", "Zn", "Se", "Se", "Se", "Se", "Zn", "Zn", "Zn", "Zn", "Se", "Se", "Se", "Se", "Zn", "Zn", "Zn", "Zn", "Zn", "Zn", "Zn", "Zn", "Se", "Se", "Se", "Se", "Se", "Se", "Se", "Se", "Y", "Y", "Y", "Y", "Y", "Y", "Y", "Y", "Y", "Zn", "B", "B", "B", "B", "B", "B", "B", "B", "B", "B", "B", "B", "B", "B", "B", "B", "B", "B", "B", "B", "Y", "Y", "Y", "Y", "Y", "Y", "Y", "Y", "Y", "Y", "B", "B", "B", "B", "B", "B", "B", "B", "B", "B", "B", "B", "B", "B", "B", "B", "B", "B", "B", "B", "Y", "Y", "Y", "Y", "Y", "Y", "Y", "Y", "Y", "Y"], "cartesian_positions_angstrom": [[-5.448, 5.038, -18.205], [-11.873, 4.936, -18.135], [-8.654, 4.968, -18.202], [-7.058, 4.065, -18.216], [-10.26, 4.006, -18.168], [-3.852, 4.12, -18.177], [-13.461, 4.011, -18.102], [-5.452, 1.229, -18.176], [-15.082, 4.985, -18.115], [-0.655, 4.078, -18.129], [-7.053, 2.159, -18.195], [-8.66, 1.227, -18.181], [-11.875, 1.219, -18.111], [-3.848, 2.163, -18.153], [-13.468, 2.147, -18.088], [-10.259, 2.155, -18.139], [-15.074, 1.218, -18.099], [-0.663, 2.164, -18.111], [-2.269, 5.048, -18.13], [-2.262, 1.24, -18.122], [-10.259, 0.201, -16.37], [-7.089, 0.268, -16.338], [-5.444, 3.172, -16.389], [-15.115, 3.1, -16.237], [-13.451, 0.216, -16.271], [-2.285, 3.18, -16.309], [-3.922, 0.351, -16.127], [-8.591, 3.097, -16.274], [-11.801, 3.045, -16.1], [-0.639, 0.291, -16.217], [-2.052, 1.473, -14.126], [-6.0, 1.665, -14.139], [-9.79, 1.7, -14.091], [-13.792, 1.898, -14.057], [-5.91, 4.797, -13.824], [-9.759, 4.403, -13.792], [-0.168, 4.505, -12.334], [-11.716, 1.57, -12.197], [-7.867, 4.386, -12.166], [-2.053, 2.945, -12.088], [-11.993, 4.407, -12.022], [-14.303, 3.227, -11.912], [-4.102, 4.308, -12.085], [-6.02, 2.779, -11.846], [-13.971, 1.459, -10.137], [-0.067, 5.69, -10.189], [-2.026, 1.489, -10.092], [-10.001, 1.398, -9.992], [-7.994, 5.614, -10.076], [-6.021, 1.378, -9.931], [-3.999, 5.667, -10.053], [-11.889, 5.525, -9.753], [-14.111, 2.8, -8.02], [-1.998, 2.836, -8.028], [-9.968, 2.814, -7.982], [-5.988, 2.86, -7.977], [-0.003, 4.307, -8.112], [-8.012, 4.252, -8.032], [-3.988, 4.269, -8.028], [-12.049, 4.124, -7.896], [-14.025, 1.417, -6.011], [-10.018, 1.417, -6.011], [-6.011, 1.417, -6.011], [-2.004, 1.417, -6.011], [-12.022, 0.0, -6.011], [-8.014, 0.0, -6.011], [-4.007, 0.0, -6.011], [0.0, 0.0, -6.011], [-12.022, 4.25, -4.007], [-8.014, 4.25, -4.007], [-4.007, 4.25, -4.007], [0.0, 4.25, -4.007], [-10.018, 2.834, -4.007], [-6.011, 2.834, -4.007], [-2.004, 2.834, -4.007], [-14.025, 2.834, -4.007], [-10.018, 1.417, -2.004], [-6.011, 1.417, -2.004], [-2.004, 1.417, -2.004], [-14.025, 1.417, -2.004], [-8.014, 0.0, -2.004], [-4.007, 0.0, -2.004], [0.0, 0.0, -2.004], [-12.022, 0.0, -2.004], [-8.014, 4.25, 0.0], [-4.007, 4.25, 0.0], [0.0, 4.25, 0.0], [-12.022, 4.25, 0.0], [-6.011, 2.834, 0.0], [-2.004, 2.834, 0.0], [-14.025, 2.834, 0.0], [-10.018, 2.834, 0.0], [-6.011, 1.417, 2.004], [-2.004, 1.417, 2.004], [-14.025, 1.417, 2.004], [-10.018, 1.417, 2.004], [-4.007, 0.0, 2.004], [0.0, 0.0, 2.004], [-12.022, 0.0, 2.004], [-8.014, 0.0, 2.004], [-4.007, 4.25, 4.007], [0.0, 4.25, 4.007], [-12.022, 4.25, 4.007], [-8.014, 4.25, 4.007], [-2.004, 2.834, 4.007], [-14.025, 2.834, 4.007], [-10.018, 2.834, 4.007], [-6.011, 2.834, 4.007], [-2.004, 1.417, 6.011], [-14.025, 1.417, 6.011], [-10.018, 1.417, 6.011], [-6.011, 1.417, 6.011], [0.0, 0.0, 6.011], [-12.022, 0.0, 6.011], [-8.014, 0.0, 6.011], [-4.007, 0.0, 6.011], [-12.018, 4.173, 7.883], [-7.99, 4.213, 7.937], [-0.023, 4.213, 7.936], [-4.007, 4.215, 8.02], [-2.012, 2.787, 8.083], [-14.04, 2.8, 8.074], [-6.0, 2.786, 8.083], [-9.998, 2.797, 8.075], [-12.016, 5.781, 9.654], [-0.005, 5.806, 9.751], [-7.999, 5.803, 9.755], [-4.003, 5.754, 9.876], [-5.992, 1.434, 10.272], [-14.002, 1.397, 10.183], [-10.032, 1.395, 10.183], [-2.014, 1.432, 10.27], [-8.251, 4.023, 11.416], [-12.016, 4.069, 11.382], [-15.778, 4.031, 11.414], [-4.0, 4.285, 11.936], [-5.526, 2.31, 13.379], [-13.741, 5.023, 13.296], [-10.29, 5.022, 13.299], [-2.484, 2.304, 13.373], [-8.725, 2.197, 13.35], [-1.123, 5.104, 13.433], [-15.308, 2.194, 13.338], [-12.013, 2.165, 13.296], [-6.886, 5.106, 13.438], [-4.004, 5.205, 14.16], [-13.638, 3.153, 15.145], [-15.282, 0.319, 15.19], [-12.014, 0.295, 15.14], [-0.849, 3.195, 15.234], [-13.645, 1.255, 15.16], [-0.861, 1.296, 15.244], [-10.39, 3.155, 15.151], [-15.287, 4.112, 15.216], [-12.015, 4.091, 15.172], [-7.154, 3.198, 15.242], [-7.144, 1.299, 15.252], [-10.387, 1.255, 15.166], [-8.747, 4.115, 15.223], [-8.748, 0.322, 15.197], [-5.57, 4.096, 15.402], [-4.004, 1.366, 15.412], [-4.002, 3.169, 15.411], [-2.43, 0.418, 15.406], [-2.438, 4.094, 15.399], [-5.577, 0.421, 15.411], [-10.402, 5.056, 17.16], [-8.794, 2.228, 17.188], [-13.624, 5.053, 17.154], [-12.013, 2.217, 17.142], [-0.796, 5.068, 17.239], [-15.234, 2.224, 17.175], [-4.004, 5.074, 17.343], [-2.392, 2.242, 17.31], [-7.207, 5.072, 17.25], [-5.613, 2.245, 17.318], [-8.81, 4.117, 19.166], [-7.212, 1.285, 19.203], [-12.01, 4.114, 19.115], [-10.408, 1.286, 19.126], [-15.213, 4.111, 19.151], [-13.611, 1.281, 19.119], [-2.391, 4.117, 19.225], [-0.785, 1.277, 19.186], [-5.61, 4.122, 19.237], [-4.001, 1.285, 19.236], [-8.81, 0.354, 19.164], [-7.212, 3.189, 19.205], [-12.01, 0.346, 19.112], [-10.409, 3.182, 19.127], [-15.212, 0.344, 19.147], [-13.611, 3.177, 19.12], [-2.39, 0.344, 19.223], [-0.783, 3.181, 19.188], [-5.608, 0.349, 19.235], [-3.999, 3.181, 19.237], [-10.41, 5.083, 21.09], [-8.816, 2.247, 21.127], [-13.608, 5.069, 21.073], [-12.003, 2.241, 21.076], [-0.787, 5.056, 21.129], [-15.207, 2.225, 21.093], [-4.0, 5.058, 21.18], [-2.394, 2.218, 21.156], [-7.215, 5.075, 21.158], [-5.61, 2.231, 21.178]]}, "structure_relaxed_in_r2scan": {"lattice_angstrom": [[0.0, 5.667, 0.0], [-16.029, 0.0, 0.0], [-6.548, -0.896, 41.246]], "species": ["B", "B", "B", "B", "B", "B", "B", "B", "B", "B", "B", "B", "B", "B", "B", "B", "B", "B", "B", "B", "Y", "Y", "Y", "Y", "Y", "Y", "Y", "Y", "Y", "Y", "Se", "Se", "Se", "Se", "Zn", "Zn", "Se", "Y", "Se", "Zn", "Se", "Zn", "Se", "Zn", "Se", "Zn", "Se", "Se", "Zn", "Se", "Zn", "Zn", "Zn", "Zn", "Zn", "Zn", "Se", "Se", "Se", "Se", "Se", "Se", "Se", "Se", "Zn", "Zn", "Zn", "Zn", "Se", "Se", "Se", "Se", "Zn", "Zn", "Zn", "Zn", "Se", "Se", "Se", "Se", "Zn", "Zn", "Zn", "Zn", "Se", "Se", "Se", "Se", "Zn", "Zn", "Zn", "Zn", "Se", "Se", "Se", "Se", "Zn", "Zn", "Zn", "Zn", "Se", "Se", "Se", "Se", "Zn", "Zn", "Zn", "Zn", "Se", "Se", "Se", "Se", "Zn", "Zn", "Zn", "Zn", "Se", "Se", "Se", "Se", "Zn", "Zn", "Zn", "Zn", "Zn", "Zn", "Zn", "Zn", "Se", "Se", "Se", "Se", "Se", "Se", "Se", "Se", "Y", "Y", "Y", "Y", "Y", "Y", "Y", "Y", "Y", "Zn", "B", "B", "B", "B", "B", "B", "B", "B", "B", "B", "B", "B", "B", "B", "B", "B", "B", "B", "B", "B", "Y", "Y", "Y", "Y", "Y", "Y", "Y", "Y", "Y", "Y", "B", "B", "B", "B", "B", "B", "B", "B", "B", "B", "B", "B", "B", "B", "B", "B", "B", "B", "B", "B", "Y", "Y", "Y", "Y", "Y", "Y", "Y", "Y", "Y", "Y"], "cartesian_positions_angstrom": [[-5.463, 5.025, -18.191], [-11.885, 4.943, -18.122], [-8.664, 4.966, -18.171], [-7.065, 4.083, -18.209], [-10.271, 4.025, -18.168], [-3.863, 4.116, -18.162], [-13.477, 4.036, -18.111], [-5.462, 1.227, -18.179], [-15.089, 4.981, -18.121], [-0.666, 4.079, -18.136], [-7.064, 2.16, -18.203], [-8.671, 1.25, -18.18], [-11.89, 1.244, -18.121], [-3.854, 2.162, -18.161], [-13.482, 2.161, -18.115], [-10.272, 2.176, -18.157], [-15.087, 1.233, -18.128], [-0.671, 2.167, -18.145], [-2.273, 5.028, -18.127], [-2.264, 1.244, -18.147], [-10.253, 0.25, -16.403], [-7.091, 0.293, -16.339], [-5.482, 3.137, -16.416], [-15.112, 3.088, -16.273], [-13.471, 0.253, -16.29], [-2.289, 3.142, -16.321], [-3.908, 0.341, -16.192], [-8.614, 3.108, -16.323], [-11.828, 3.067, -16.19], [-0.666, 0.308, -16.259], [-2.009, 1.468, -14.105], [-5.942, 1.674, -14.114], [-9.795, 1.711, -14.093], [-13.79, 1.929, -14.049], [-5.896, 4.762, -13.885], [-9.764, 4.452, -13.847], [-0.169, 4.49, -12.279], [-11.704, 1.554, -12.214], [-7.864, 4.392, -12.184], [-2.059, 2.909, -12.108], [-11.969, 4.394, -12.015], [-14.305, 3.207, -11.917], [-4.086, 4.296, -12.077], [-6.023, 2.773, -11.872], [-13.968, 1.443, -10.119], [-0.076, 5.684, -10.173], [-2.022, 1.487, -10.071], [-10.0, 1.388, -9.983], [-7.983, 5.612, -10.114], [-6.014, 1.382, -9.933], [-3.993, 5.66, -10.076], [-11.875, 5.509, -9.751], [-14.113, 2.796, -8.033], [-2.004, 2.841, -8.029], [-9.95, 2.811, -7.994], [-5.989, 2.861, -7.989], [-0.0, 4.302, -8.089], [-8.007, 4.26, -8.035], [-3.99, 4.274, -8.023], [-12.042, 4.118, -7.888], [-14.025, 1.417, -6.011], [-10.018, 1.417, -6.011], [-6.011, 1.417, -6.011], [-2.004, 1.417, -6.011], [-12.022, 0.0, -6.011], [-8.014, 0.0, -6.011], [-4.007, 0.0, -6.011], [0.0, 0.0, -6.011], [-12.022, 4.25, -4.007], [-8.014, 4.25, -4.007], [-4.007, 4.25, -4.007], [0.0, 4.25, -4.007], [-10.018, 2.834, -4.007], [-6.011, 2.834, -4.007], [-2.004, 2.834, -4.007], [-14.025, 2.834, -4.007], [-10.018, 1.417, -2.004], [-6.011, 1.417, -2.004], [-2.004, 1.417, -2.004], [-14.025, 1.417, -2.004], [-8.014, 0.0, -2.004], [-4.007, 0.0, -2.004], [0.0, 0.0, -2.004], [-12.022, 0.0, -2.004], [-8.014, 4.25, 0.0], [-4.007, 4.25, 0.0], [0.0, 4.25, 0.0], [-12.022, 4.25, 0.0], [-6.011, 2.834, 0.0], [-2.004, 2.834, 0.0], [-14.025, 2.834, 0.0], [-10.018, 2.834, 0.0], [-6.011, 1.417, 2.004], [-2.004, 1.417, 2.004], [-14.025, 1.417, 2.004], [-10.018, 1.417, 2.004], [-4.007, 0.0, 2.004], [0.0, 0.0, 2.004], [-12.022, 0.0, 2.004], [-8.014, 0.0, 2.004], [-4.007, 4.25, 4.007], [0.0, 4.25, 4.007], [-12.022, 4.25, 4.007], [-8.014, 4.25, 4.007], [-2.004, 2.834, 4.007], [-14.025, 2.834, 4.007], [-10.018, 2.834, 4.007], [-6.011, 2.834, 4.007], [-2.004, 1.417, 6.011], [-14.025, 1.417, 6.011], [-10.018, 1.417, 6.011], [-6.011, 1.417, 6.011], [0.0, 0.0, 6.011], [-12.022, 0.0, 6.011], [-8.014, 0.0, 6.011], [-4.007, 0.0, 6.011], [-12.021, 4.179, 7.877], [-7.985, 4.212, 7.924], [-0.027, 4.212, 7.924], [-4.006, 4.221, 8.018], [-2.011, 2.786, 8.109], [-14.039, 2.811, 8.083], [-6.001, 2.786, 8.109], [-10.002, 2.812, 8.082], [-12.018, 5.772, 9.678], [0.01, 5.804, 9.757], [-8.02, 5.807, 9.755], [-4.006, 5.775, 9.876], [-6.003, 1.451, 10.25], [-14.0, 1.428, 10.124], [-10.038, 1.431, 10.123], [-2.008, 1.449, 10.249], [-8.318, 4.092, 11.443], [-12.018, 4.104, 11.429], [-15.722, 4.084, 11.441], [-4.0, 4.308, 11.945], [-5.538, 2.277, 13.388], [-13.73, 5.011, 13.371], [-10.302, 5.012, 13.377], [-2.466, 2.276, 13.39], [-8.744, 2.184, 13.344], [-1.089, 5.073, 13.487], [-15.281, 2.185, 13.347], [-12.011, 2.156, 13.325], [-6.92, 5.074, 13.493], [-4.003, 5.144, 14.191], [-13.637, 3.152, 15.176], [-15.276, 0.323, 15.241], [-12.016, 0.3, 15.21], [-0.832, 3.175, 15.249], [-13.642, 1.243, 15.185], [-0.839, 1.278, 15.255], [-10.391, 3.152, 15.178], [-15.281, 4.097, 15.247], [-12.016, 4.088, 15.208], [-7.169, 3.177, 15.252], [-7.162, 1.28, 15.257], [-10.387, 1.244, 15.186], [-8.75, 4.098, 15.247], [-8.755, 0.325, 15.24], [-5.573, 4.069, 15.417], [-4.002, 1.336, 15.406], [-4.002, 3.145, 15.419], [-2.418, 0.405, 15.42], [-2.428, 4.067, 15.416], [-5.582, 0.406, 15.42], [-10.401, 5.043, 17.207], [-8.8, 2.215, 17.216], [-13.626, 5.041, 17.196], [-12.012, 2.2, 17.175], [-0.809, 5.054, 17.254], [-15.228, 2.211, 17.206], [-4.003, 5.063, 17.364], [-2.398, 2.227, 17.305], [-7.195, 5.058, 17.268], [-5.608, 2.228, 17.31], [-8.809, 4.097, 19.188], [-7.214, 1.263, 19.191], [-12.014, 4.087, 19.142], [-10.409, 1.263, 19.139], [-15.22, 4.09, 19.186], [-13.616, 1.261, 19.134], [-2.394, 4.091, 19.241], [-0.791, 1.259, 19.179], [-5.611, 4.094, 19.242], [-4.006, 1.27, 19.228], [-8.809, 0.348, 19.18], [-7.212, 3.182, 19.192], [-12.014, 0.342, 19.147], [-10.414, 3.173, 19.135], [-15.22, 0.343, 19.184], [-13.613, 3.17, 19.128], [-2.395, 0.348, 19.239], [-0.79, 3.177, 19.177], [-5.609, 0.352, 19.238], [-4.005, 3.171, 19.228], [-10.411, 5.06, 21.097], [-8.818, 2.232, 21.127], [-13.612, 5.048, 21.083], [-12.007, 2.219, 21.086], [-0.79, 5.046, 21.13], [-15.214, 2.219, 21.088], [-3.998, 5.045, 21.178], [-2.4, 2.214, 21.142], [-7.217, 5.059, 21.164], [-5.61, 2.219, 21.173]]}}], "notes_on_the_results": {"notes": ["in cells 1, 2, 3 and 4 the two interfaces together are rich in the semiconductor's anions, as the search could choose among a face's endings and add atoms; a real contact with fewer to draw on could have another barrier", "at electron barriers under 0.22 eV the Fermi level is inside r²SCAN's own conduction band, whose electrons may hold the barrier up", "in all of its cells the two crystals have mixed, so the interface isn't abrupt: the barrier there is that of the mixed layer found, and not of the contact's own crystal and face, and the interface energy includes the heat of that reaction, as far as this thin cell and short search let it go", "the search could add or remove atoms at the chemical potentials given, as if from a reservoir, and the interface energy includes what that gained; had the two crystals been their only source, with pure elements left over, the same cells would give 1.42 J/m², or less if those elements reacted in turn", "the calculated gap is 0.2 to 0.4 eV narrower than the measured one"]}, "run_times": ["structure search with the learned potential PET-MAD, 8 runs (150 to 256 atoms): 510 to 1,467 s each on 16 vCPUs (AMD EPYC, Intel Xeon).", "r²SCAN relaxation in our DFT code, 3 runs (242 to 256 atoms): 195 to 317 s each on 60 vCPUs (AMD EPYC).", "r²SCAN single point in our DFT code (246 atoms): 495 s on 60 vCPUs (AMD EPYC).", "r²SCAN single point in our DFT code, 3 runs (206 to 256 atoms): 179 to 340 s each on 60 vCPUs (AMD EPYC, Intel Xeon).", "r²SCAN relaxation in our DFT code (206 atoms): 372 s on 16 vCPUs (AMD EPYC)."]}